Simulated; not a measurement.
{"formula": "Y5Si3H", "space_group": "P6_3/mcm", "property": "Bader charges", "method": {"name": "r²SCAN, with Bader's analysis of the density", "program": "our DFT code", "known_error": "In our tests on over 100 crystals, our DFT code's and VASP's mean charges of an element differed by 0.01 e in the median, and by about 0.3 e at most, in perchlorates, where our DFT code's match a calculation with all the electrons."}, "notes": ["Sites are numbered by element in the order of the structure's list, and are given only where an element's atoms differ by 0.05 e or more.", "A Bader charge is not an oxidation state: in a salt it's usually smaller, and in an alloy it also counts how the atoms share the space.", "Our own script averages the atoms' charges, and gives any maximum of the density on a bond between two like atoms of a non-metal or metalloid to those atoms.", "Electrons between the atoms, as in an electride, count as an atom's unless the density has a maximum there."], "structure": {"cell": {"a": 8.472, "c": 6.263}, "sites": [["Y", "4d", "1/3", "2/3", 0], ["Y", "6g", 0.2509, 0, 0.25], ["Si", "6g", 0.6128, 0, 0.25], ["H", "2b", 0, 0, 0]], "relaxed_in": "r²SCAN", "starting_structure": "a calculated one from the Materials Project"}, "values": {"mean_charges_e": {"Y": 1.52, "Si": -2.28, "H": -0.77}, "charges_of_unlike_sites_e": {"Y1": 1.45, "Y2": 1.57}, "mean_basin_volumes_Å3": {"Y": 16.8, "Si": 33.1, "H": 11.1}}, "ground_state": {"method": "r²SCAN", "program": "our DFT code", "energy_above_hull_meV_per_atom": 6, "magnetic_order": "none"}, "run_times": {"this_property": ["Our DFT code, r²SCAN single point with Bader charges (18 atoms, 288 k-points): 37 s on 4 vCPUs (AMD EPYC)."]}}